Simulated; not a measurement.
{"formula": "BaLa2Ta2N6", "space_group": "I4/mmm", "property": "orbital make-up of the electronic states", "method": {"name": "r²SCAN, with Löwdin's projections of the states", "program": "our DFT code", "known_error": "In our tests on 61 crystals, our DFT code and VASP agreed within 0.05 eV on a centre and 1 point on a share nine times in ten, but another choice of orbitals often changes a share by 10 to 60% of itself, and typically moves a centre by 0.1 eV, or by 0.3 for an early metal's d and 0.7 for a metal's p."}, "notes": ["Our DFT code projects the states on free atoms' orbitals, made orthogonal by Löwdin's method, and our own script averages over energy, so counts and shares are approximate.", "A shell's centre is the mean energy of the middle 80% of its filled states, over all its element's atoms, and its marks are the means around their 10% and 90% points. Its count includes its share of the bonds, so a formally empty shell has one too.", "What a shell has below the lowest energy that is counted, as in the 2s bands of N, O and F, is left out, so its count can be short.", "Energies are from the Fermi level, and states are counted down to −12 eV, or −17 for Ba 5p. A shell may have gaps between its marks, so its centre is a mean and needn't be a level. Weight in a distant band can pull a mark far out, and the centre too.", "Densities of states are of both spins, and are converged to about 5%, except beside narrow peaks and in dips. Those at the Fermi level are averaged over about 0.1 eV, so beside a steep edge they take in its tail.", "The rest of the states lies in shells that aren't named, such as most elements' outer s, or in no orbital, as between the atoms. Most metals' empty p shells aren't projected on, so their neighbours' counts and shares take in part of that weight.", "The empty d shell of Ba is projected on for the shares, and not for the counts.", "The d shells of Ba and La are wide enough to take in part of the neighbours' states, so their weight in the filled states and at the Fermi level can be too high.", "The f shell of La is empty in the free atom, so its count is mixed in from other states, and its weight in the filled states and at the Fermi level depends much on the projection.", "These states are calculated without spin–orbit coupling, which would split Ba 5p and Ta 5d."], "caution": "The crystal's structure or ground state is in some doubt; see the notes after the results.", "structure": {"cell": {"a": 4.103, "c": 21.107}, "sites": [["Ba", "2a", 0, 0, 0], ["La", "4e", 0, 0, 0.1812], ["Ta", "4e", 0, 0, 0.3895], ["N", "4e", 0, 0, 0.2997], ["N", "8g", 0, 0.5, 0.0963]], "relaxed_in": "r²SCAN", "starting_structure": "a calculated one, made by putting other elements into a structure from the Materials Project or the Crystallography Open Database and relaxing it with the learned potential PET-OMat"}, "values": {"filled_shells": {"Ba 5p": {"electrons_per_atom": 5.9, "centre_eV": -12.22, "lower_mark_eV": -13.9, "upper_mark_eV": -10.9}, "La 5d": {"electrons_per_atom": 1.3, "centre_eV": -3.05, "lower_mark_eV": -4.5, "upper_mark_eV": -1.4}, "La 4f": {"electrons_per_atom": 0.2, "centre_eV": -2.21, "lower_mark_eV": -4.0, "upper_mark_eV": -0.8}, "Ta 5d": {"electrons_per_atom": 2.7, "centre_eV": -3.8, "lower_mark_eV": -4.9, "upper_mark_eV": -2.4}, "N 2p": {"electrons_per_atom": 4.1, "centre_eV": -2.84, "lower_mark_eV": -4.6, "upper_mark_eV": -1.2}}, "states_at_the_fermi_level_per_eV_per_atom": 0.037, "mean_states_per_eV_per_atom_in_ranges_from_the_fermi_level": {"−1.5 to 0 eV": 0.35, "−0.3 to 0 eV": 0.078, "0 to 0.3 eV": 0.036, "0 to 1.5 eV": 0.11}, "shares_at_the_fermi_level_percent": {"N 2p": 59, "Ba 5d": 23, "La 5d": 6, "Ta 5d": 6, "La 4f": 3, "the rest": 2}, "states_at_the_fermi_level_per_eV_per_atom_of_its_element": {"Ba 5d": 0.093, "La 5d": 0.013, "La 4f": 0.007, "Ta 5d": 0.012, "N 2p": 0.04}}, "ground_state": {"method": "r²SCAN", "program": "our DFT code", "energy_above_hull_meV_per_atom": 25, "magnetic_order": "none"}, "notes_on_the_results": {"notes": ["Within 1.5 eV of the Fermi level the density of states, per eV and atom and averaged over about 0.1 eV, is highest (0.87) at −1.40 eV. Within 1.5 eV of the Fermi level it is lowest (0.028) at +0.05 eV.", "The remaining notes are on the crystal's structure and ground state.", "The ground state's bands, in r²SCAN, touch or overlap only slightly, and that functional can close a real gap."]}, "run_times": {"this_property": ["Our DFT code, r²SCAN single point with density of states, 2 runs (11 atoms, 9×9×9 k-mesh, 16×16×16 k-mesh for the density of states): 27 s each on 16 vCPUs (AMD EPYC).", "Of these, the runs added for the analysis of the shells (methods run: r²SCAN) used 7.2 vCPU-minutes.", "Of these, the runs added for the analysis of the Fermi level (methods run: r²SCAN) used 7.2 vCPU-minutes.", "A calculation may also rest on runs that weren't added for it."]}}